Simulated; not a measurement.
{"material": "amorphous Si₀.₇Sc₀.₃O₁.₈₅ on GaN", "family": "amorphous insulators on GaN and silicon carbide", "design": {"channel": "GaN", "host": "Si", "guest": "Sc", "share": 0.3, "nitrogen": 0}, "what": "one periodic stack of amorphous Si₀.₇Sc₀.₃O₁.₈₅ and GaN(0001), with two interfaces", "formula": "Ga120Sc12H18N120O83Si28", "method": "Quenched from the melt with the learned potential PET-MAD, and partly relaxed in r²SCAN with the channel's inner planes held. The barriers use this stack's line-up, HSE06 edges for the channel, and dielectric-dependent PBE0 edges for the vibrating glass. The channel is two mirrored halves, whose backs are capped with hydrogen and face each other across a gap.", "check_against_measurements": {"summary": "Barriers for holes were compared with 18 photoemission values from three groups, mostly of simple oxides on GaN. A change of insulator within one group's values was 0.63 eV off, against 1.03 eV for predicting no change, but among the metal oxides alone it was hardly better than predicting no change. Barriers for electrons failed the same check (1.6 eV off, no better than no change), and oxynitrides, the interface's own dipole and the other properties are unchecked.", "properties": {"barrier for holes": {"bar": "missed, with an error in a change of 0.63 eV, where 0.5 was allowed and predicting no change gives 1.03", "least_change_taken_as_resolved": "0.65 eV"}}, "failed": {"barrier for electrons": "an error in a change of 1.63 eV, against a bar of 0.50 and 1.60 for predicting no change"}}, "known_limit": "Against 12 measured cases on GaN and SiC, ten of this method's conduction edges were within about 0.8 eV, as often high as low. MgO's was about 3 eV too low, and that of an oxide of Al and Ti 1.5 eV too high. So a change in the barrier for electrons between insulators was no better than predicting none.", "caveats": ["By our own rule, a cell is partly crystallised if its cations' strongest Bragg peak is over half a perfect crystal's. Glassy ones have 0.15 to 0.4 of it, and some lie between.", "The hybrid's gaps of these glasses can miss those of real films by about 2 eV either way. Silica's is 9.9 eV against a measured 8.9 (Afanas'ev and Stesmans, 2000), and MgO's barriers on GaN are 2.3 eV for holes and 0.1 for electrons, against a measured 1.2 and 2.8 (Supardan and colleagues, 2019)."], "against_photoemission": "This very pair wasn't compared. In the check's SiO₂ on GaN, the barrier for holes is within 0.1 eV of the median of 2 series of measurements (whose values span 1.2 eV). This design may miss by another amount.", "quench_ps": 13.8, "partly_crystallised": false, "strongest_bragg_peak_of_the_cations": 0.233, "barriers_ev": {"electrons": 3.067, "holes": 2.033}, "r2scan_gap_at_one_k_point_ev": 1.835, "largest_force_left_ev_angstrom": 0.089, "structure_from_learned_potential": {"lattice_angstrom": [[9.567, 5.524, 0.0], [-9.567, 5.524, 0.0], [0.0, 0.0, 47.675]], "sites_fractional": [["Ga", 0.0043, 0.5026, 0.5881], ["Ga", 0.166, 0.8375, 0.5874], ["Ga", 0.0059, 0.0054, 0.5873], ["Ga", 0.1678, 0.3367, 0.5888], ["Ga", 0.3373, 0.6696, 0.5818], ["Ga", 0.3413, 0.1747, 0.5896], ["Ga", 0.5073, 0.5017, 0.5875], ["Ga", 0.6774, 0.8374, 0.5896], ["Ga", 0.5028, 0.0045, 0.5894], ["Ga", 0.6699, 0.334, 0.5876], ["Ga", 0.8392, 0.6727, 0.589], ["Ga", 0.8402, 0.1743, 0.5883], ["N", 0.1701, 0.6699, 0.5745], ["N", 0.3362, 0.0048, 0.5755], ["N", 0.1747, 0.1736, 0.5758], ["N", 0.3379, 0.5024, 0.5753], ["N", 0.507, 0.8371, 0.5764], ["N", 0.5041, 0.3342, 0.5735], ["N", 0.6714, 0.6693, 0.5748], ["N", 0.8377, 0.0074, 0.5748], ["N", 0.67, 0.167, 0.5749], ["N", 0.8378, 0.5041, 0.5759], ["N", 0.0022, 0.8365, 0.5733], ["N", 0.0039, 0.3386, 0.5737], ["Ga", 0.1653, 0.6668, 0.5332], ["Ga", 0.3339, 0.0014, 0.5345], ["Ga", 0.1681, 0.1674, 0.5345], ["Ga", 0.3337, 0.4983, 0.5335], ["Ga", 0.5032, 0.8359, 0.5339], ["Ga", 0.5, 0.3325, 0.5336], ["Ga", 0.6677, 0.6671, 0.5342], ["Ga", 0.834, 0.0014, 0.5342], ["Ga", 0.6674, 0.1669, 0.5342], ["Ga", 0.8336, 0.5008, 0.5344], ["Ga", 0.9997, 0.8334, 0.5335], ["Ga", 0.0, 0.3335, 0.5336], ["N", 0.0, 0.5, 0.5206], ["N", 0.1667, 0.8333, 0.5206], ["N", 0.0, 0.0, 0.5206], ["N", 0.1667, 0.3333, 0.5206], ["N", 0.3333, 0.6667, 0.5206], ["N", 0.3333, 0.1667, 0.5206], ["N", 0.5, 0.5, 0.5206], ["N", 0.6667, 0.8333, 0.5206], ["N", 0.5, 0.0, 0.5206], ["N", 0.6667, 0.3333, 0.5206], ["N", 0.8333, 0.6667, 0.5206], ["N", 0.8333, 0.1667, 0.5206], ["Ga", 0.0, 0.5, 0.4796], ["Ga", 0.1667, 0.8333, 0.4796], ["Ga", 0.0, 0.0, 0.4796], ["Ga", 0.1667, 0.3333, 0.4796], ["Ga", 0.3333, 0.6667, 0.4796], ["Ga", 0.3333, 0.1667, 0.4796], ["Ga", 0.5, 0.5, 0.4796], ["Ga", 0.6667, 0.8333, 0.4796], ["Ga", 0.5, 0.0, 0.4796], ["Ga", 0.6667, 0.3333, 0.4796], ["Ga", 0.8333, 0.6667, 0.4796], ["Ga", 0.8333, 0.1667, 0.4796], ["N", 0.1667, 0.6667, 0.4661], ["N", 0.3333, 1.0, 0.4661], ["N", 0.1667, 0.1667, 0.4661], ["N", 0.3333, 0.5, 0.4661], ["N", 0.5, 0.8333, 0.4661], ["N", 0.5, 0.3333, 0.4661], ["N", 0.6667, 0.6667, 0.4661], ["N", 0.8333, 1.0, 0.4661], ["N", 0.6667, 0.1667, 0.4661], ["N", 0.8333, 0.5, 0.4661], ["N", 0.0, 0.8333, 0.4661], ["N", 1.0, 0.3333, 0.4661], ["Ga", 0.1667, 0.6667, 0.4251], ["Ga", 0.3333, 1.0, 0.4251], ["Ga", 0.1667, 0.1667, 0.4251], ["Ga", 0.3333, 0.5, 0.4251], ["Ga", 0.5, 0.8333, 0.4251], ["Ga", 0.5, 0.3333, 0.4251], ["Ga", 0.6667, 0.6667, 0.4251], ["Ga", 0.8333, 1.0, 0.4251], ["Ga", 0.6667, 0.1667, 0.4251], ["Ga", 0.8333, 0.5, 0.4251], ["Ga", 0.0, 0.8333, 0.4251], ["Ga", 1.0, 0.3333, 0.4251], ["N", 0.0, 0.5, 0.4117], ["N", 0.1667, 0.8333, 0.4117], ["N", 0.0, 0.0, 0.4117], ["N", 0.1667, 0.3333, 0.4117], ["N", 0.3333, 0.6667, 0.4117], ["N", 0.3333, 0.1667, 0.4117], ["N", 0.5, 0.5, 0.4117], ["N", 0.6667, 0.8333, 0.4117], ["N", 0.5, 0.0, 0.4117], ["N", 0.6667, 0.3333, 0.4117], ["N", 0.8333, 0.6667, 0.4117], ["N", 0.8333, 0.1667, 0.4117], ["Ga", 0.0, 0.5, 0.3706], ["Ga", 0.1667, 0.8333, 0.3706], ["Ga", 0.0, 0.0, 0.3706], ["Ga", 0.1667, 0.3333, 0.3706], ["Ga", 0.3333, 0.6667, 0.3706], ["Ga", 0.3333, 0.1667, 0.3706], ["Ga", 0.5, 0.5, 0.3706], ["Ga", 0.6667, 0.8333, 0.3706], ["Ga", 0.5, 0.0, 0.3706], ["Ga", 0.6667, 0.3333, 0.3706], ["Ga", 0.8333, 0.6667, 0.3706], ["Ga", 0.8333, 0.1667, 0.3706], ["N", 0.1667, 0.6667, 0.3572], ["N", 0.3333, 1.0, 0.3572], ["N", 0.1667, 0.1667, 0.3572], ["N", 0.3333, 0.5, 0.3572], ["N", 0.5, 0.8333, 0.3572], ["N", 0.5, 0.3333, 0.3572], ["N", 0.6667, 0.6667, 0.3572], ["N", 0.8333, 1.0, 0.3572], ["N", 0.6667, 0.1667, 0.3572], ["N", 0.8333, 0.5, 0.3572], ["N", 0.0, 0.8333, 0.3572], ["N", 1.0, 0.3333, 0.3572], ["H", 0.3333, 1.0, 0.3358], ["H", 0.1667, 0.1667, 0.3358], ["H", 0.3333, 0.5, 0.3358], ["H", 0.5, 0.8333, 0.3358], ["H", 0.6667, 0.6667, 0.3358], ["H", 0.6667, 0.1667, 0.3358], ["H", 0.8333, 0.5, 0.3358], ["H", 0.0, 0.8333, 0.3358], ["H", 1.0, 0.3333, 0.3358], ["Ga", 0.9994, 0.4995, 0.002], ["Ga", 0.1642, 0.8306, 0.0017], ["Ga", 0.9983, 0.9956, 0.998], ["Ga", 0.1702, 0.3499, 0.0005], ["Ga", 0.3223, 0.6478, 0.0024], ["Ga", 0.3296, 0.166, 0.9959], ["Ga", 0.5024, 0.4999, 0.9997], ["Ga", 0.6661, 0.8316, 0.0003], ["Ga", 0.4903, 0.9882, 0.9961], ["Ga", 0.6616, 0.3288, 0.0016], ["Ga", 0.8322, 0.664, 0.0035], ["Ga", 0.8351, 0.1677, 0.0001], ["N", 0.1653, 0.666, 0.0151], ["N", 0.3321, 0.0005, 0.0119], ["N", 0.1624, 0.1706, 0.0103], ["N", 0.3407, 0.4956, 0.0164], ["N", 0.4923, 0.8244, 0.012], ["N", 0.4944, 0.3292, 0.0127], ["N", 0.6674, 0.6658, 0.0142], ["N", 0.8335, 0.9993, 0.0124], ["N", 0.6602, 0.1573, 0.0113], ["N", 0.8308, 0.4965, 0.0152], ["N", 0.9982, 0.8328, 0.0149], ["N", 0.9981, 0.3333, 0.0146], ["Ga", 0.1665, 0.6668, 0.0553], ["Ga", 0.3342, 0.0012, 0.0533], ["Ga", 0.1666, 0.1673, 0.0528], ["Ga", 0.3345, 0.4992, 0.0559], ["Ga", 0.4989, 0.8328, 0.0537], ["Ga", 0.4981, 0.3327, 0.0538], ["Ga", 0.666, 0.6662, 0.0548], ["Ga", 0.8342, 0.9999, 0.0538], ["Ga", 0.6653, 0.1646, 0.0535], ["Ga", 0.8332, 0.4995, 0.0554], ["Ga", 0.0001, 0.8339, 0.0551], ["Ga", 0.0001, 0.3332, 0.055], ["N", 0.0, 0.5, 0.0679], ["N", 0.1667, 0.8333, 0.0679], ["N", 0.0, 0.0, 0.0679], ["N", 0.1667, 0.3333, 0.0679], ["N", 0.3333, 0.6667, 0.0679], ["N", 0.3333, 0.1667, 0.0679], ["N", 0.5, 0.5, 0.0679], ["N", 0.6667, 0.8333, 0.0679], ["N", 0.5, 0.0, 0.0679], ["N", 0.6667, 0.3333, 0.0679], ["N", 0.8333, 0.6667, 0.0679], ["N", 0.8333, 0.1667, 0.0679], ["Ga", 0.0, 0.5, 0.109], ["Ga", 0.1667, 0.8333, 0.109], ["Ga", 0.0, 0.0, 0.109], ["Ga", 0.1667, 0.3333, 0.109], ["Ga", 0.3333, 0.6667, 0.109], ["Ga", 0.3333, 0.1667, 0.109], ["Ga", 0.5, 0.5, 0.109], ["Ga", 0.6667, 0.8333, 0.109], ["Ga", 0.5, 0.0, 0.109], ["Ga", 0.6667, 0.3333, 0.109], ["Ga", 0.8333, 0.6667, 0.109], ["Ga", 0.8333, 0.1667, 0.109], ["N", 0.1667, 0.6667, 0.1224], ["N", 0.3333, 1.0, 0.1224], ["N", 0.1667, 0.1667, 0.1224], ["N", 0.3333, 0.5, 0.1224], ["N", 0.5, 0.8333, 0.1224], ["N", 0.5, 0.3333, 0.1224], ["N", 0.6667, 0.6667, 0.1224], ["N", 0.8333, 1.0, 0.1224], ["N", 0.6667, 0.1667, 0.1224], ["N", 0.8333, 0.5, 0.1224], ["N", 0.0, 0.8333, 0.1224], ["N", 1.0, 0.3333, 0.1224], ["Ga", 0.1667, 0.6667, 0.1634], ["Ga", 0.3333, 1.0, 0.1634], ["Ga", 0.1667, 0.1667, 0.1634], ["Ga", 0.3333, 0.5, 0.1634], ["Ga", 0.5, 0.8333, 0.1634], ["Ga", 0.5, 0.3333, 0.1634], ["Ga", 0.6667, 0.6667, 0.1634], ["Ga", 0.8333, 1.0, 0.1634], ["Ga", 0.6667, 0.1667, 0.1634], ["Ga", 0.8333, 0.5, 0.1634], ["Ga", 0.0, 0.8333, 0.1634], ["Ga", 1.0, 0.3333, 0.1634], ["N", 0.0, 0.5, 0.1769], ["N", 0.1667, 0.8333, 0.1769], ["N", 0.0, 0.0, 0.1769], ["N", 0.1667, 0.3333, 0.1769], ["N", 0.3333, 0.6667, 0.1769], ["N", 0.3333, 0.1667, 0.1769], ["N", 0.5, 0.5, 0.1769], ["N", 0.6667, 0.8333, 0.1769], ["N", 0.5, 0.0, 0.1769], ["N", 0.6667, 0.3333, 0.1769], ["N", 0.8333, 0.6667, 0.1769], ["N", 0.8333, 0.1667, 0.1769], ["Ga", 0.0, 0.5, 0.2179], ["Ga", 0.1667, 0.8333, 0.2179], ["Ga", 0.0, 0.0, 0.2179], ["Ga", 0.1667, 0.3333, 0.2179], ["Ga", 0.3333, 0.6667, 0.2179], ["Ga", 0.3333, 0.1667, 0.2179], ["Ga", 0.5, 0.5, 0.2179], ["Ga", 0.6667, 0.8333, 0.2179], ["Ga", 0.5, 0.0, 0.2179], ["Ga", 0.6667, 0.3333, 0.2179], ["Ga", 0.8333, 0.6667, 0.2179], ["Ga", 0.8333, 0.1667, 0.2179], ["N", 0.1667, 0.6667, 0.2313], ["N", 0.3333, 1.0, 0.2313], ["N", 0.1667, 0.1667, 0.2313], ["N", 0.3333, 0.5, 0.2313], ["N", 0.5, 0.8333, 0.2313], ["N", 0.5, 0.3333, 0.2313], ["N", 0.6667, 0.6667, 0.2313], ["N", 0.8333, 1.0, 0.2313], ["N", 0.6667, 0.1667, 0.2313], ["N", 0.8333, 0.5, 0.2313], ["N", 0.0, 0.8333, 0.2313], ["N", 1.0, 0.3333, 0.2313], ["H", 0.3333, 1.0, 0.2527], ["H", 0.1667, 0.1667, 0.2527], ["H", 0.3333, 0.5, 0.2527], ["H", 0.5, 0.8333, 0.2527], ["H", 0.6667, 0.6667, 0.2527], ["H", 0.6667, 0.1667, 0.2527], ["H", 0.8333, 0.5, 0.2527], ["H", 0.0, 0.8333, 0.2527], ["H", 1.0, 0.3333, 0.2527], ["O", 0.5902, 0.0631, 0.7994], ["O", 0.1215, 0.7844, 0.9645], ["O", 0.8587, 0.5455, 0.6753], ["O", 0.3234, 0.8555, 0.7273], ["Si", 0.681, 0.3714, 0.8982], ["O", 0.2047, 0.4484, 0.8637], ["Si", 0.2977, 0.1292, 0.7614], ["Si", 0.8095, 0.7902, 0.6999], ["O", 0.479, 0.566, 0.8708], ["O", 0.9989, 0.7825, 0.9172], ["O", 0.2559, 0.7742, 0.9202], ["O", 0.0193, 0.5031, 0.6275], ["O", 0.8148, 0.4675, 0.9184], ["O", 0.9016, 0.7947, 0.7735], ["Si", 0.8438, 0.7141, 0.8436], ["O", 0.0582, 0.4054, 0.9202], ["Si", 0.8642, 0.852, 0.6377], ["Si", 0.2899, 0.3524, 0.8032], ["O", 0.1642, 0.8288, 0.6252], ["O", 0.7182, 0.8354, 0.6263], ["O", 0.1062, 0.2233, 0.9352], ["O", 0.733, 0.0351, 0.6766], ["O", 0.8857, 0.6021, 0.8314], ["Sc", 0.4617, 0.0533, 0.8762], ["Si", 0.5555, 0.6844, 0.946], ["O", 0.327, 0.9173, 0.782], ["O", 0.7725, 0.7604, 0.8199], ["Si", 0.4189, 0.8524, 0.9307], ["Sc", 0.0228, 0.6628, 0.6538], ["Si", 0.8324, 0.8641, 0.7926], ["O", 0.7472, 0.3219, 0.8174], ["O", 0.7168, 0.2536, 0.6868], ["O", 0.9247, 0.1253, 0.7301], ["Si", 0.3216, 0.6356, 0.7958], ["O", 0.1398, 0.3479, 0.6257], ["O", 0.9948, 0.9384, 0.9609], ["Si", 0.7047, 0.4881, 0.6902], ["O", 0.8819, 0.1672, 0.908], ["O", 0.4758, 0.8202, 0.6896], ["Sc", 0.622, 0.2263, 0.7247], ["Si", 0.2541, 0.7963, 0.757], ["O", 0.6773, 0.3719, 0.9644], ["O", 0.2894, 0.0193, 0.8945], ["O", 0.1434, 0.0104, 0.7544], ["O", 0.4191, 0.7049, 0.9383], ["O", 0.9632, 0.5004, 0.9629], ["O", 0.4995, 0.5398, 0.9625], ["O", 0.4305, 0.0297, 0.6824], ["Sc", 0.2364, 0.1434, 0.9229], ["O", 0.7998, 0.2662, 0.7421], ["O", 0.5129, 0.9275, 0.9023], ["O", 0.2192, 0.7902, 0.6746], ["O", 0.2892, 0.3064, 0.889], ["Si", 0.3411, 0.4208, 0.8643], ["O", 0.059, 0.0557, 0.8952], ["Sc", 0.7143, 0.0286, 0.8887], ["O", 0.7449, 0.6499, 0.8703], ["Si", 0.7136, 0.1614, 0.8213], ["Si", 0.1376, 0.5431, 0.85], ["O", 0.353, 0.3583, 0.8342], ["O", 0.3752, 0.1918, 0.6299], ["O", 0.8458, 0.6524, 0.9614], ["Si", 0.988, 0.1484, 0.8171], ["O", 0.9975, 0.9901, 0.6248], ["O", 0.5631, 0.3812, 0.671], ["O", 0.6753, 0.1042, 0.8533], ["Si", 0.0173, 0.8446, 0.7495], ["O", 0.6463, 0.3183, 0.6259], ["O", 0.3194, 0.1598, 0.9581], ["O", 0.6758, 0.4216, 0.7207], ["O", 0.9736, 0.4242, 0.847], ["O", 0.6667, 0.8233, 0.9622], ["O", 0.698, 0.6316, 0.693], ["O", 0.3598, 0.5113, 0.7914], ["O", 0.4264, 0.1595, 0.7441], ["O", 0.6277, 0.6875, 0.916], ["O", 0.889, 0.8653, 0.6709], ["O", 0.852, 0.1603, 0.8093], ["Si", 0.4345, 0.9329, 0.808], ["O", 0.0923, 0.7527, 0.7538], ["Sc", 0.8831, 0.237, 0.7046], ["O", 0.8729, 0.7105, 0.6273], ["O", 0.4953, 0.0075, 0.6276], ["Sc", 0.0859, 0.2621, 0.8904], ["Sc", 0.1457, 0.8188, 0.8904], ["O", 0.8753, 0.205, 0.9628], ["Si", 0.6352, 0.9275, 0.7011], ["O", 0.598, 0.2062, 0.901], ["Sc", 0.7789, 0.081, 0.756], ["Si", 0.6104, 0.5886, 0.8901], ["Si", 0.8191, 0.4913, 0.9517], ["Sc", 0.1541, 0.5825, 0.9415], ["O", 0.0103, 0.353, 0.6731], ["O", 0.9433, 0.822, 0.7197], ["O", 0.9728, 0.0099, 0.8035], ["Si", 0.9965, 0.8012, 0.9503], ["O", 0.5769, 0.4357, 0.9008], ["O", 0.2673, 0.6624, 0.7662], ["O", 0.0073, 0.1315, 0.851], ["O", 0.793, 0.9197, 0.8737], ["O", 0.2064, 0.5094, 0.974], ["O", 0.7427, 0.4048, 0.867], ["Si", 0.3592, 0.868, 0.6943], ["Sc", 0.67, 0.1453, 0.6537], ["Si", 0.9565, 0.9793, 0.8698], ["O", 0.3134, 0.2448, 0.7836], ["O", 0.5085, 0.4698, 0.6244], ["Si", 0.5225, 0.3456, 0.6388], ["O", 0.857, 0.2253, 0.6266], ["O", 0.9849, 0.8572, 0.856], ["Si", 0.9734, 0.2492, 0.9366], ["O", 0.7285, 0.9005, 0.7778], ["O", 0.442, 0.7877, 0.807], ["O", 0.6216, 0.0152, 0.7269], ["O", 0.1228, 0.2874, 0.8058], ["O", 0.1543, 0.6701, 0.868], ["Sc", 0.3226, 0.9855, 0.6466], ["O", 0.7145, 0.8486, 0.7128], ["Si", 0.839, 0.4423, 0.8403], ["O", 0.3915, 0.969, 0.8376], ["O", 0.1987, 0.581, 0.8188], ["O", 0.4623, 0.951, 0.9578], ["Si", 0.0103, 0.3537, 0.6401]]}, "structure_after_r2scan": {"lattice_angstrom": [[9.567, 5.524, 0.0], [-9.567, 5.524, 0.0], [0.0, 0.0, 47.675]], "sites_fractional": [["Ga", 0.0023, 0.5006, 0.5879], ["Ga", 0.1642, 0.8346, 0.5878], ["Ga", 0.0027, 0.0017, 0.5886], ["Ga", 0.1658, 0.3347, 0.5896], ["Ga", 0.3357, 0.6674, 0.5825], ["Ga", 0.3392, 0.1717, 0.5897], ["Ga", 0.506, 0.4991, 0.5883], ["Ga", 0.6744, 0.8337, 0.5889], ["Ga", 0.4997, 0.002, 0.5893], ["Ga", 0.6682, 0.3315, 0.5879], ["Ga", 0.8367, 0.6694, 0.5887], ["Ga", 0.8393, 0.1723, 0.5888], ["N", 0.1688, 0.6678, 0.5746], ["N", 0.3336, 0.0024, 0.5753], ["N", 0.1715, 0.1704, 0.5765], ["N", 0.3366, 0.5, 0.5757], ["N", 0.5049, 0.8352, 0.5762], ["N", 0.5022, 0.3317, 0.5738], ["N", 0.669, 0.6655, 0.5745], ["N", 0.8365, 0.0053, 0.5751], ["N", 0.6691, 0.165, 0.5752], ["N", 0.8356, 0.5016, 0.5758], ["N", 0.0005, 0.8347, 0.5737], ["N", 0.0024, 0.3364, 0.5739], ["Ga", 0.1654, 0.6668, 0.5333], ["Ga", 0.3334, 0.0011, 0.5345], ["Ga", 0.1675, 0.1668, 0.5349], ["Ga", 0.3336, 0.498, 0.5339], ["Ga", 0.5028, 0.8356, 0.534], ["Ga", 0.4999, 0.3324, 0.5338], ["Ga", 0.6673, 0.6663, 0.5341], ["Ga", 0.8342, 0.0014, 0.5344], ["Ga", 0.6675, 0.1666, 0.5344], ["Ga", 0.8331, 0.5005, 0.5344], ["Ga", 0.9995, 0.8335, 0.5337], ["Ga", 0.9999, 0.3332, 0.5338], ["N", 0.0, 0.5, 0.5206], ["N", 0.1667, 0.8333, 0.5206], ["N", 0.0, 0.0, 0.5206], ["N", 0.1667, 0.3333, 0.5206], ["N", 0.3333, 0.6667, 0.5206], ["N", 0.3333, 0.1667, 0.5206], ["N", 0.5, 0.5, 0.5206], ["N", 0.6667, 0.8333, 0.5206], ["N", 0.5, 0.0, 0.5206], ["N", 0.6667, 0.3333, 0.5206], ["N", 0.8333, 0.6667, 0.5206], ["N", 0.8333, 0.1667, 0.5206], ["Ga", 0.0, 0.5, 0.4796], ["Ga", 0.1667, 0.8333, 0.4796], ["Ga", 0.0, 0.0, 0.4796], ["Ga", 0.1667, 0.3333, 0.4796], ["Ga", 0.3333, 0.6667, 0.4796], ["Ga", 0.3333, 0.1667, 0.4796], ["Ga", 0.5, 0.5, 0.4796], ["Ga", 0.6667, 0.8333, 0.4796], ["Ga", 0.5, 0.0, 0.4796], ["Ga", 0.6667, 0.3333, 0.4796], ["Ga", 0.8333, 0.6667, 0.4796], ["Ga", 0.8333, 0.1667, 0.4796], ["N", 0.1667, 0.6667, 0.4661], ["N", 0.3333, 1.0, 0.4661], ["N", 0.1667, 0.1667, 0.4661], ["N", 0.3333, 0.5, 0.4661], ["N", 0.5, 0.8333, 0.4661], ["N", 0.5, 0.3333, 0.4661], ["N", 0.6667, 0.6667, 0.4661], ["N", 0.8333, 1.0, 0.4661], ["N", 0.6667, 0.1667, 0.4661], ["N", 0.8333, 0.5, 0.4661], ["N", 0.0, 0.8333, 0.4661], ["N", 1.0, 0.3333, 0.4661], ["Ga", 0.1667, 0.6667, 0.4251], ["Ga", 0.3333, 1.0, 0.4251], ["Ga", 0.1667, 0.1667, 0.4251], ["Ga", 0.3333, 0.5, 0.4251], ["Ga", 0.5, 0.8333, 0.4251], ["Ga", 0.5, 0.3333, 0.4251], ["Ga", 0.6667, 0.6667, 0.4251], ["Ga", 0.8333, 1.0, 0.4251], ["Ga", 0.6667, 0.1667, 0.4251], ["Ga", 0.8333, 0.5, 0.4251], ["Ga", 0.0, 0.8333, 0.4251], ["Ga", 1.0, 0.3333, 0.4251], ["N", 0.0, 0.5, 0.4117], ["N", 0.1667, 0.8333, 0.4117], ["N", 0.0, 0.0, 0.4117], ["N", 0.1667, 0.3333, 0.4117], ["N", 0.3333, 0.6667, 0.4117], ["N", 0.3333, 0.1667, 0.4117], ["N", 0.5, 0.5, 0.4117], ["N", 0.6667, 0.8333, 0.4117], ["N", 0.5, 0.0, 0.4117], ["N", 0.6667, 0.3333, 0.4117], ["N", 0.8333, 0.6667, 0.4117], ["N", 0.8333, 0.1667, 0.4117], ["Ga", 0.0, 0.5, 0.3706], ["Ga", 0.1667, 0.8333, 0.3706], ["Ga", 0.0, 0.0, 0.3706], ["Ga", 0.1667, 0.3333, 0.3706], ["Ga", 0.3333, 0.6667, 0.3706], ["Ga", 0.3333, 0.1667, 0.3706], ["Ga", 0.5, 0.5, 0.3706], ["Ga", 0.6667, 0.8333, 0.3706], ["Ga", 0.5, 0.0, 0.3706], ["Ga", 0.6667, 0.3333, 0.3706], ["Ga", 0.8333, 0.6667, 0.3706], ["Ga", 0.8333, 0.1667, 0.3706], ["N", 0.1667, 0.6667, 0.3572], ["N", 0.3333, 1.0, 0.3572], ["N", 0.1667, 0.1667, 0.3572], ["N", 0.3333, 0.5, 0.3572], ["N", 0.5, 0.8333, 0.3572], ["N", 0.5, 0.3333, 0.3572], ["N", 0.6667, 0.6667, 0.3572], ["N", 0.8333, 1.0, 0.3572], ["N", 0.6667, 0.1667, 0.3572], ["N", 0.8333, 0.5, 0.3572], ["N", 0.0, 0.8333, 0.3572], ["N", 1.0, 0.3333, 0.3572], ["H", 0.3333, 1.0, 0.3358], ["H", 0.1667, 0.1667, 0.3358], ["H", 0.3333, 0.5, 0.3358], ["H", 0.5, 0.8333, 0.3358], ["H", 0.6667, 0.6667, 0.3358], ["H", 0.6667, 0.1667, 0.3358], ["H", 0.8333, 0.5, 0.3358], ["H", 0.0, 0.8333, 0.3358], ["H", 1.0, 0.3333, 0.3358], ["Ga", 0.9986, 0.4998, 0.0016], ["Ga", 0.1633, 0.8318, 0.0018], ["Ga", 0.9976, 0.996, 0.9981], ["Ga", 0.169, 0.3496, 0.0004], ["Ga", 0.3212, 0.6481, 0.002], ["Ga", 0.3282, 0.1668, 0.9961], ["Ga", 0.5015, 0.5012, 0.9998], ["Ga", 0.6649, 0.8324, 0.0002], ["Ga", 0.4884, 0.9891, 0.9967], ["Ga", 0.6608, 0.3298, 0.0016], ["Ga", 0.8318, 0.6647, 0.0034], ["Ga", 0.8336, 0.1682, 0.0004], ["N", 0.1643, 0.6662, 0.0148], ["N", 0.3307, 0.0015, 0.0123], ["N", 0.1611, 0.1708, 0.0106], ["N", 0.3395, 0.4963, 0.0164], ["N", 0.4913, 0.825, 0.0121], ["N", 0.4939, 0.3307, 0.0127], ["N", 0.6672, 0.667, 0.0141], ["N", 0.8326, 0.9999, 0.0124], ["N", 0.659, 0.1582, 0.0116], ["N", 0.8307, 0.4975, 0.0151], ["N", 0.9971, 0.8332, 0.015], ["N", 0.9971, 0.334, 0.0146], ["Ga", 0.1664, 0.6669, 0.0551], ["Ga", 0.3339, 0.0013, 0.0535], ["Ga", 0.1663, 0.1675, 0.0528], ["Ga", 0.3343, 0.4993, 0.0559], ["Ga", 0.4986, 0.8326, 0.0536], ["Ga", 0.4979, 0.3329, 0.0537], ["Ga", 0.666, 0.6664, 0.0547], ["Ga", 0.8341, 1.0, 0.0538], ["Ga", 0.665, 0.1647, 0.0536], ["Ga", 0.8333, 0.4997, 0.0553], ["Ga", 0.9999, 0.8339, 0.0551], ["Ga", 0.0001, 0.3335, 0.055], ["N", 0.0, 0.5, 0.0679], ["N", 0.1667, 0.8333, 0.0679], ["N", 0.0, 0.0, 0.0679], ["N", 0.1667, 0.3333, 0.0679], ["N", 0.3333, 0.6667, 0.0679], ["N", 0.3333, 0.1667, 0.0679], ["N", 0.5, 0.5, 0.0679], ["N", 0.6667, 0.8333, 0.0679], ["N", 0.5, 0.0, 0.0679], ["N", 0.6667, 0.3333, 0.0679], ["N", 0.8333, 0.6667, 0.0679], ["N", 0.8333, 0.1667, 0.0679], ["Ga", 0.0, 0.5, 0.109], ["Ga", 0.1667, 0.8333, 0.109], ["Ga", 0.0, 0.0, 0.109], ["Ga", 0.1667, 0.3333, 0.109], ["Ga", 0.3333, 0.6667, 0.109], ["Ga", 0.3333, 0.1667, 0.109], ["Ga", 0.5, 0.5, 0.109], ["Ga", 0.6667, 0.8333, 0.109], ["Ga", 0.5, 0.0, 0.109], ["Ga", 0.6667, 0.3333, 0.109], ["Ga", 0.8333, 0.6667, 0.109], ["Ga", 0.8333, 0.1667, 0.109], ["N", 0.1667, 0.6667, 0.1224], ["N", 0.3333, 1.0, 0.1224], ["N", 0.1667, 0.1667, 0.1224], ["N", 0.3333, 0.5, 0.1224], ["N", 0.5, 0.8333, 0.1224], ["N", 0.5, 0.3333, 0.1224], ["N", 0.6667, 0.6667, 0.1224], ["N", 0.8333, 1.0, 0.1224], ["N", 0.6667, 0.1667, 0.1224], ["N", 0.8333, 0.5, 0.1224], ["N", 0.0, 0.8333, 0.1224], ["N", 1.0, 0.3333, 0.1224], ["Ga", 0.1667, 0.6667, 0.1634], ["Ga", 0.3333, 1.0, 0.1634], ["Ga", 0.1667, 0.1667, 0.1634], ["Ga", 0.3333, 0.5, 0.1634], ["Ga", 0.5, 0.8333, 0.1634], ["Ga", 0.5, 0.3333, 0.1634], ["Ga", 0.6667, 0.6667, 0.1634], ["Ga", 0.8333, 1.0, 0.1634], ["Ga", 0.6667, 0.1667, 0.1634], ["Ga", 0.8333, 0.5, 0.1634], ["Ga", 0.0, 0.8333, 0.1634], ["Ga", 1.0, 0.3333, 0.1634], ["N", 0.0, 0.5, 0.1769], ["N", 0.1667, 0.8333, 0.1769], ["N", 0.0, 0.0, 0.1769], ["N", 0.1667, 0.3333, 0.1769], ["N", 0.3333, 0.6667, 0.1769], ["N", 0.3333, 0.1667, 0.1769], ["N", 0.5, 0.5, 0.1769], ["N", 0.6667, 0.8333, 0.1769], ["N", 0.5, 0.0, 0.1769], ["N", 0.6667, 0.3333, 0.1769], ["N", 0.8333, 0.6667, 0.1769], ["N", 0.8333, 0.1667, 0.1769], ["Ga", 0.0, 0.5, 0.2179], ["Ga", 0.1667, 0.8333, 0.2179], ["Ga", 0.0, 0.0, 0.2179], ["Ga", 0.1667, 0.3333, 0.2179], ["Ga", 0.3333, 0.6667, 0.2179], ["Ga", 0.3333, 0.1667, 0.2179], ["Ga", 0.5, 0.5, 0.2179], ["Ga", 0.6667, 0.8333, 0.2179], ["Ga", 0.5, 0.0, 0.2179], ["Ga", 0.6667, 0.3333, 0.2179], ["Ga", 0.8333, 0.6667, 0.2179], ["Ga", 0.8333, 0.1667, 0.2179], ["N", 0.1667, 0.6667, 0.2313], ["N", 0.3333, 1.0, 0.2313], ["N", 0.1667, 0.1667, 0.2313], ["N", 0.3333, 0.5, 0.2313], ["N", 0.5, 0.8333, 0.2313], ["N", 0.5, 0.3333, 0.2313], ["N", 0.6667, 0.6667, 0.2313], ["N", 0.8333, 1.0, 0.2313], ["N", 0.6667, 0.1667, 0.2313], ["N", 0.8333, 0.5, 0.2313], ["N", 0.0, 0.8333, 0.2313], ["N", 1.0, 0.3333, 0.2313], ["H", 0.3333, 1.0, 0.2527], ["H", 0.1667, 0.1667, 0.2527], ["H", 0.3333, 0.5, 0.2527], ["H", 0.5, 0.8333, 0.2527], ["H", 0.6667, 0.6667, 0.2527], ["H", 0.6667, 0.1667, 0.2527], ["H", 0.8333, 0.5, 0.2527], ["H", 0.0, 0.8333, 0.2527], ["H", 1.0, 0.3333, 0.2527], ["O", 0.5643, 0.0495, 0.803], ["O", 0.1194, 0.7883, 0.9647], ["O", 0.8471, 0.5357, 0.6761], ["O", 0.2964, 0.8531, 0.7293], ["Si", 0.666, 0.3717, 0.8997], ["O", 0.1896, 0.4415, 0.8635], ["Si", 0.2786, 0.1239, 0.7606], ["Si", 0.7881, 0.7752, 0.7009], ["O", 0.4655, 0.5591, 0.8702], ["O", 0.9946, 0.7817, 0.9172], ["O", 0.2472, 0.7721, 0.9205], ["O", 0.0104, 0.4985, 0.6271], ["O", 0.808, 0.4691, 0.918], ["O", 0.8813, 0.7856, 0.7747], ["Si", 0.829, 0.7089, 0.8443], ["O", 0.0515, 0.4015, 0.9202], ["Si", 0.852, 0.8392, 0.6379], ["Si", 0.2702, 0.3447, 0.803], ["O", 0.1604, 0.8237, 0.6255], ["O", 0.7079, 0.8203, 0.6254], ["O", 0.0958, 0.218, 0.9359], ["O", 0.6586, 0.9626, 0.6685], ["O", 0.8672, 0.5936, 0.8325], ["Sc", 0.4548, 0.0567, 0.8778], ["Si", 0.5476, 0.6871, 0.9462], ["O", 0.3039, 0.906, 0.7845], ["O", 0.7549, 0.755, 0.8211], ["Si", 0.4085, 0.8535, 0.9317], ["Sc", 0.0089, 0.6543, 0.6534], ["Si", 0.8153, 0.8582, 0.7938], ["O", 0.729, 0.3121, 0.8188], ["O", 0.7177, 0.2222, 0.6878], ["O", 0.9163, 0.1331, 0.7218], ["Si", 0.2965, 0.6253, 0.7969], ["O", 0.1378, 0.3481, 0.6264], ["O", 0.9908, 0.9386, 0.9611], ["Si", 0.6949, 0.4742, 0.6915], ["O", 0.8712, 0.1624, 0.9085], ["O", 0.4235, 0.7762, 0.6926], ["Sc", 0.5963, 0.1912, 0.7235], ["Si", 0.232, 0.7891, 0.7591], ["O", 0.6768, 0.3747, 0.9647], ["O", 0.2806, 0.018, 0.8963], ["O", 0.1239, 0.0009, 0.7551], ["O", 0.4091, 0.7068, 0.9404], ["O", 0.9616, 0.5028, 0.9625], ["O", 0.497, 0.5435, 0.9627], ["O", 0.4079, 0.0091, 0.6838], ["Sc", 0.2289, 0.1412, 0.9233], ["O", 0.7645, 0.2261, 0.7449], ["O", 0.5041, 0.9285, 0.9038], ["O", 0.1856, 0.7752, 0.6771], ["O", 0.2776, 0.3027, 0.889], ["Si", 0.3263, 0.4146, 0.8639], ["O", 0.0488, 0.0498, 0.896], ["Sc", 0.7037, 0.0205, 0.8895], ["O", 0.7331, 0.6483, 0.8716], ["Si", 0.6932, 0.151, 0.8232], ["Si", 0.1168, 0.5331, 0.8507], ["O", 0.3341, 0.3484, 0.8339], ["O", 0.3714, 0.1864, 0.6301], ["O", 0.8439, 0.6537, 0.9615], ["Si", 0.9716, 0.1404, 0.8183], ["O", 0.9872, 0.9797, 0.6261], ["O", 0.5565, 0.366, 0.6717], ["O", 0.6551, 0.0998, 0.8559], ["Si", 0.9968, 0.8345, 0.7509], ["O", 0.6437, 0.3115, 0.6261], ["O", 0.3144, 0.1615, 0.9585], ["O", 0.6751, 0.3955, 0.7203], ["O", 0.9512, 0.4163, 0.8504], ["O", 0.662, 0.8256, 0.9621], ["O", 0.6798, 0.6122, 0.6972], ["O", 0.3388, 0.5046, 0.7922], ["O", 0.4062, 0.1498, 0.7435], ["O", 0.6102, 0.6925, 0.9151], ["O", 0.8644, 0.842, 0.6714], ["O", 0.8332, 0.1488, 0.8142], ["Si", 0.4089, 0.9207, 0.8112], ["O", 0.0685, 0.7404, 0.7559], ["Sc", 0.897, 0.2855, 0.7095], ["O", 0.8666, 0.7011, 0.6273], ["O", 0.4855, 0.0036, 0.6273], ["Sc", 0.0743, 0.2553, 0.8903], ["Sc", 0.1395, 0.8178, 0.8898], ["O", 0.8686, 0.208, 0.9631], ["Si", 0.5905, 0.8899, 0.6976], ["O", 0.582, 0.2079, 0.9041], ["Sc", 0.7583, 0.0416, 0.7466], ["Si", 0.596, 0.5876, 0.8905], ["Si", 0.8173, 0.4934, 0.9514], ["Sc", 0.1524, 0.5791, 0.9409], ["O", 0.0102, 0.3668, 0.6734], ["O", 0.9217, 0.8152, 0.7212], ["O", 0.9565, 0.0017, 0.8047], ["Si", 0.9941, 0.8026, 0.9502], ["O", 0.5663, 0.4405, 0.9037], ["O", 0.248, 0.6554, 0.767], ["O", 0.0038, 0.1275, 0.8517], ["O", 0.7854, 0.9179, 0.8735], ["O", 0.2021, 0.5067, 0.974], ["O", 0.7138, 0.3963, 0.8674], ["Si", 0.3259, 0.848, 0.6963], ["Sc", 0.6689, 0.1277, 0.6528], ["Si", 0.9487, 0.9749, 0.8703], ["O", 0.2952, 0.2406, 0.7826], ["O", 0.51, 0.4651, 0.6252], ["Si", 0.5201, 0.3379, 0.639], ["O", 0.8572, 0.2183, 0.6276], ["O", 0.9734, 0.851, 0.8562], ["Si", 0.965, 0.2461, 0.9366], ["O", 0.7171, 0.8993, 0.7779], ["O", 0.4138, 0.7739, 0.81], ["O", 0.5875, 0.988, 0.7227], ["O", 0.1029, 0.2784, 0.8056], ["O", 0.1428, 0.6632, 0.8687], ["Sc", 0.3152, 0.9805, 0.6469], ["O", 0.6924, 0.8383, 0.7125], ["Si", 0.8173, 0.4329, 0.8417], ["O", 0.365, 0.9549, 0.8409], ["O", 0.1664, 0.5645, 0.8185], ["O", 0.4519, 0.9515, 0.9588], ["Si", 0.008, 0.354, 0.6406]]}, "definitions": "The barrier for holes is the channel's valence edge less the insulator's, and that for electrons is the insulator's conduction edge less the channel's. By our own rule, the glass's valence edge passes over one filled level for every 20 anions, which in oxides usually puts it 0.2 to 0.7 eV under the highest, and with nitrogen can put it further. Its conduction edge passes over up to as many empty levels that are spread over fewer than ten atoms.", "run_times": ["r²SCAN and HSE06 on the channel's crystal (4 atoms): 11 s on 16 vCPUs (Intel Xeon).", "melt, quench and vibrations of the glass with PET-MAD, 6 runs (114 atoms): 978 to 2,525 s each on 4 vCPUs (AMD EPYC, Intel Xeon).", "r²SCAN relaxation of the glass in the DFT code, 6 runs (114 atoms): 125 to 663 s each on 16 vCPUs (AMD EPYC, Intel Xeon).", "levels of the glass in the DFT code, once with HSE06 and twice with dielectric-dependent PBE0, 6 runs (114 atoms): 268 to 544 s each on 16 vCPUs (AMD EPYC, Intel Xeon).", "melt and quench of the insulator on the channel with PET-MAD, 10 runs (291 atoms): 796 to 1,895 s each on 16 vCPUs (AMD EPYC, Intel Xeon).", "r²SCAN relaxation of the stack in the DFT code, 10 runs (381 atoms): 300 to 758 s each on 16 vCPUs (AMD EPYC)."]}